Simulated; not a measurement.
{"material": "amorphous Sb₂₄Te₄₆Se₃₀", "family": "infrared chalcogenide glasses", "design": {"base": "Te", "second": "Se", "second_percent": 30, "third": "Sb", "third_percent": 24, "fourth": null, "fourth_percent": 0}, "nominal_atomic_percent": {"Sb": 24.0, "Se": 30.0, "Te": 46.0}, "method": "One cell of this glass. A learned potential (a NEP) made a melt of about 100 atoms at 1400 K. The DFT code then cooled it on r²SCAN+rVV10's own forces, from 1200 to 300 K at 14 K/ps under 0.3 GPa, at Γ, with large-core PAW datasets, a cutoff of 300 eV, a smearing of 0.15 eV, steps of 10 fs and a loose convergence of the electrons. It then relaxed the atoms and the volume at 0 K, with its usual datasets. One cell's values scatter about the glass's. The load was chosen to bring six trial glasses near their measured densities when a learned potential cooled them. So fast a quench leaves more disorder than a real glass has, and the composition may really crystallise or unmix. The DFT code calculated the cells in r²SCAN+rVV10 at Γ, without spin. A cell counts as relaxed if no force is over 0.15 eV/Å. A learned potential proposes how the ions follow a strain or a field, and directions in which it slides are pinned. That can leave one cell's modulus a fifth too high. The moduli are Voigt's averages, an upper bound. Neighbours are counted within 0.4 Å of the sum of their covalent radii but not across four-membered rings, and their means are over the atoms. The mean bond length averages each kind of bond's median. The formation energy is from the elements' crystals, in the same build and at the same cutoff but on their own k-meshes, with no correction. The electrons' responses are plain r²SCAN's. ε∞ and the Born charges are by perturbation theory, on a shifted 2×2×2 mesh. The spectrum is the DFT code's, of independent electrons on a 2×2×2 mesh, with the empty bands raised by HSE06's shift. Tauc's line is fitted where α is 100,000 to 400,000 per cm. The index is at 1550 nm, from that spectrum alone. The index leaves out the defects' absorption, below the Tauc gap or under 0.25 eV in r²SCAN. From that cut up to the foot of the range of Tauc's fit, or to 0.2 eV above the cut if that is higher, ε₂ is capped by a curve of Tauc's form, (1 − cut/E)², which is scaled to meet the spectrum there, so that ε₂ falls to zero with no step. That shape is a choice. The cut, and the share of ε₂ that the cap keeps, are the whole glass's. A nearly gapless cell's index can be a fifth from the others'. In plain r²SCAN this cell's gap is 0.92 eV at Γ, but 0.83 eV on the spectrum's mesh, so a gap at Γ overstates its band gap.", "check_against_measurements": "None of these values has been checked against measurements.", "atoms_in_the_cell": {"Sb": 24, "Se": 30, "Te": 46}, "density_g_per_cm3": 5.324, "youngs_modulus_gpa": null, "mean_coordination": 2.3, "mean_bond_length_angstrom": 2.72, "formation_energy_ev_per_atom": -0.012, "static_dielectric_constant": 25.064, "refractive_index": 3.715, "tauc_gap_ev": 1.028, "bulk_modulus_gpa": null, "shear_modulus_gpa": null, "electronic_dielectric_constant": 12.959, "hse06_gap_between_levels_at_gamma_ev": 1.257, "failures": [], "structure_relaxed_by_dft": {"cubic_cell_side_angstrom": 15.156, "positions_angstrom": {"Sb": [[11.797, 5.389, 3.234], [0.98, 13.337, 4.287], [8.871, 4.508, 6.47], [5.005, 4.176, 7.257], [3.657, 7.316, 4.378], [1.281, 5.562, 6.843], [1.599, 1.311, 6.778], [7.348, 0.842, 8.952], [7.8, 14.66, 1.67], [9.146, 6.56, 10.431], [10.335, 5.939, 14.242], [6.2, 14.184, 5.696], [12.212, 10.737, 4.941], [12.288, 13.718, 2.15], [5.396, 15.053, 13.695], [6.384, 7.23, 13.393], [6.732, 4.919, 1.989], [13.144, 3.008, 11.58], [1.712, 8.02, 9.919], [0.42, 12.16, 0.144], [4.529, 10.124, 11.324], [12.299, 2.335, 0.641], [7.683, 9.954, 5.193], [3.496, 1.059, 10.247]], "Se": [[14.291, 10.226, 6.42], [9.552, 12.866, 0.605], [2.917, 4.764, 8.713], [8.135, 0.553, 6.489], [5.894, 12.969, 0.913], [5.241, 10.683, 5.741], [11.023, 0.808, 2.493], [0.836, 0.755, 4.386], [8.597, 10.101, 7.663], [8.485, 5.046, 12.444], [3.319, 13.076, 3.13], [1.875, 10.367, 10.945], [4.208, 7.592, 10.551], [1.404, 8.42, 14.97], [2.192, 13.076, 6.642], [0.837, 7.026, 1.681], [12.198, 11.828, 13.727], [12.263, 6.963, 1.132], [1.23, 8.155, 3.685], [9.414, 11.978, 11.066], [6.468, 13.249, 9.192], [13.324, 0.23, 13.249], [2.823, 4.85, 4.899], [5.408, 1.783, 11.805], [13.136, 7.197, 4.533], [7.373, 1.149, 14.782], [10.193, 6.747, 7.014], [8.485, 3.5, 9.044], [0.607, 2.977, 11.015], [4.931, 1.493, 7.887]], "Te": [[10.438, 0.213, 9.553], [4.526, 6.723, 1.765], [14.396, 8.314, 13.461], [11.703, 7.58, 11.269], [5.07, 9.274, 7.922], [13.92, 3.732, 2.537], [7.064, 12.719, 12.05], [12.191, 5.169, 9.907], [5.22, 0.676, 3.455], [14.146, 10.815, 12.374], [8.213, 7.572, 0.347], [9.824, 3.705, 0.785], [2.445, 12.998, 13.491], [6.722, 7.083, 6.038], [13.261, 4.652, 13.793], [2.424, 8.801, 7.226], [7.584, 8.84, 11.423], [12.7, 6.211, 6.859], [12.92, 9.255, 8.362], [14.993, 14.62, 1.416], [10.214, 10.405, 12.921], [13.482, 10.396, 2.398], [4.002, 13.437, 9.819], [10.09, 12.189, 7.353], [14.462, 14.526, 10.966], [2.421, 11.055, 1.854], [3.215, 0.806, 0.21], [1.129, 4.198, 14.841], [10.788, 15.125, 13.436], [9.843, 1.905, 11.706], [8.364, 6.288, 3.869], [0.34, 14.23, 7.992], [3.662, 3.483, 0.756], [6.365, 4.798, 9.699], [7.59, 11.51, 14.694], [12.556, 13.536, 4.936], [6.599, 2.999, 4.159], [14.762, 3.283, 6.681], [8.224, 12.72, 4.377], [12.257, 1.886, 8.138], [1.811, 4.852, 12.257], [10.949, 2.665, 5.834], [11.152, 9.252, 1.429], [4.798, 9.572, 14.127], [12.027, 11.73, 9.34], [1.481, 0.333, 12.718]]}}, "notes_on_the_results": {"why_null": "Values of youngs_modulus_gpa, bulk_modulus_gpa and shear_modulus_gpa that aren't known to be sound are left out."}, "run_times": ["melt and quench on a learned NEP in LAMMPS, and an anneal on PET-MAD-S 1.6, of which only 4 hot melts are used here, 6 runs (100 atoms): 999 to 1,128 s each on 4 vCPUs (AMD EPYC).", "r²SCAN+rVV10 dynamics in the DFT code, for one of a quench's four stages, 16 runs (100 atoms): 173 to 296 s each on one H100.", "r²SCAN+rVV10 relaxation, 4 runs (100 atoms): 97 to 523 s each on 8 vCPUs (AMD EPYC).", "r²SCAN optical spectrum and HSE06 levels in the DFT code, 4 runs (100 atoms): 253 to 386 s each on 16 vCPUs (Intel Xeon).", "r²SCAN+rVV10 elastic constants in the DFT code, with the ions' moves proposed by the learned potential PET-MAD-S 1.6, 4 runs (100 atoms): 211 to 320 s each on 16 vCPUs (AMD EPYC, Intel Xeon).", "r²SCAN response to a field in the DFT code, 3 runs (100 atoms): 24 to 35 s each on one H100.", "r²SCAN+rVV10 force constants in the DFT code, along moves proposed by the learned potential PET-MAD-S 1.6, 3 runs (100 atoms): 135 to 236 s each on 16 vCPUs (AMD EPYC, Intel Xeon)."]}